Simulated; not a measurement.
{"what": "the Hf 4f and O 1s XPS lines at a defect", "defect": "a vacancy of O", "place": "3.7 Å into the amorphous HfO₂ from interface 1, amorphous InGaZn₄O₇ under amorphous HfO₂", "stack": "amorphous HfO₂ on amorphous InGaZn₄O₇", "series": ["XPS lines: the O vacancy in a stack of amorphous HfO₂ on amorphous InGaZn₄O₇, by its depth at interface 1, amorphous InGaZn₄O₇ under amorphous HfO₂"], "model": "The clean cell has 263 atoms and is 11.0 × 11.0 Å in the plane. It repeats 14 Å of amorphous InGaZn₄O₇ and 12 Å of amorphous HfO₂, with no vacuum. The periodic stack has 14 Å of amorphous InGaZn₄O₇ and 12 Å of amorphous HfO₂, with two abrupt interfaces and no hydrogen. Both glasses were melted and quenched together, with walls to keep their cations from mixing, on the learned potential NEP89, and then annealed on the learned potential PET-MAD, while a restraint kept the layers from polarising along the normal. This one was chosen from 10 that r²SCAN relaxed, by their energies, gaps, built-in fields and odd coordinations. r²SCAN aged it by keeping whichever of 560 local disturbances lowered it, and relaxed its atoms and its period at a fixed area. It is one model of many possible local structures.", "method": "XPS binding energies by ΔSCF in VASP 6.6.1, with plane waves to 420 eV and PAW potentials, in the screened hybrid HSE06, the meta-GGA r²SCAN and the GGA PBEsol, each self-consistent. A binding energy is the total energy with one core electron taken from one atom, less the ground state's, with the atoms held. The valence electrons relax about the hole. The hole is spherical and has no spin, and the other core electrons are frozen, so there are no multiplets, spin–orbit splittings, satellites or widths. The structures were relaxed beforehand in our DFT code's HSE06. The runs have the one k-point (¼, ¼, ¼). The electron leaves the cell, and the hole's periodic images are removed by this study's own solution of Komsa and Pasquarello's model, with the layers' calculated optical permittivities. That leaves a lone hole at its nearest interface, with the thick layer on each side going on for ever, and with any layer of under 8.5 Å between them as it is. No layer has free carriers. The defect has the lowest form that a search found near its site, from starts that were built by rule or proposed by learned potentials. It's named as it was built, and its bonds show what it became. Only a few of the added and near atoms have a hole. Most near ones were picked for a bond to an added atom or for the largest change of their potential in our DFT code, so they aren't typical. Each charge has the spin that a search for lower electronic states found in our DFT code, and keeps it with the hole. Of the charges that stayed at the defect, those given are up to three that HSE06 has lowest as the Fermi level crosses the upper half of the gap of amorphous InGaZn₄O₇, with the one at its top, and the neutral one of a bare O vacancy. None under −4 was tried, and those over +4 only for some impurities and added protons. The defect's own images are removed by that model too, with static permittivities, and its cell is lined up with the clean stack at the far atoms. The PAW files are Ga_d, Hf_sv_GW, In_d, O and Zn. VASP's warning from BRMIX comes once, as a charged cell's run starts from neutral atoms' densities, and is harmless there. Where mixing didn't settle, a run went on by direct minimisation, and any error from FEXCP is that first try's.", "known_errors": "Against measurements, this study's HSE06 values (r²SCAN's at metals) were off on average by 0.32 eV (28.4%) in 55 shifts of atoms at interfaces or defects (with the right sign in 50 of the 51 of 0.3 eV or more), 0.33 eV (12.1%) in 16 shifts between layers (with the right sign in 16 of the 16 of 0.3 eV or more) and 0.42 eV (42% of a typical shift of 1 eV) in 38 lines counted from another element's or from a metal's Fermi level. Our marks are 25% with nine right signs in ten for each of the first two groups, and 0.5 eV for the third. By those, the first misses. Without GeO₂'s values, whose miss led us to change Ge's PAW file, the first group was 0.29 eV (26.6%) off, and the first misses. 49 more measured values have no calculated one. A measured peak's assignment to a bonding is itself often inferred, and some were measured on another shell, as Ga's and Ge's 3d. Of the shifts in the first two groups, O's 12 were 0.50 eV (32.1%) off. As a test of the frozen core, HSE06's shifts between gas molecules were set against all-electron ΔSCF in PySCF: Hf 4f was, on average over 3 shifts, 0.29 eV (21%) too large; O 1s was, on average over 15 shifts, 0.02 eV (1%) off. In r²SCAN, a cell of twice the area moved six shifts in three clean stacks by up to 0.04 eV (4% of a shift of 1 eV), and a 4 × 4 mesh of k-points by up to 0.01. A shift between two layers includes this model's interface dipole. Its error can only be judged from the band offsets, which have the functional's own error too. Over this study's defects the size checks average 0.02, 0.03 and 0.07 eV at charges 0, ±1 and ±2 (about 9, 3 and 6% of the initial-state changes), though far-reaching forms have none. At ±3 and ±4, where few have one, the correction for the defect's images averages 0.4 eV (25%). No higher charge has one, so those are the least sure. ", "notes": ["With the defect in charge +2, the defect has rebonded, and left the site at which it was built; O77 lies 1.9 Å from its own site in the clean stack; O77 has moved onto the site of O139; 10 bonds beyond the defect's own atoms have formed or broken, so the changes include a rearrangement of the stack."], "conventions": "A shift is positive where the binding energy is higher, and counts from a layer's mean line in the clean stack: Hf 4f and O 1s from that of the amorphous HfO₂ and O 1s from that of the amorphous InGaZn₄O₇. A mean line is that of the layer's regular inner atoms, with their mean initial state and the mean screening of up to three of them. A shift's initial-state part is that of the core's Kohn–Sham level in the ground state, and its final-state part is the rest, which comes from how the hole is screened. Where both layers have an element, each atom's shift counts from the layer in which it lies. No shift between the two layers is given, since this model's interface dipole is probably far from a real stack's. Each binding energy is calculated as a difference from the same line in a gas, and put on an absolute scale by the measured O 1s at 539.9 eV in H₂O (as given in Huang, J. Chem. Theory Comput., 20, 7990, 2024). A shift uses no measured value. The valence edge of amorphous InGaZn₄O₇ is its bulk's, at the layer's middle in the clean stack, in each functional's own bands, and a crystal's includes spin–orbit coupling. Its distance from this cell's last filled level is our DFT code's, with r²SCAN's for PBEsol. A measurement from the Fermi level is higher by that level's height over the edge. An IAO charge is an atom's charge in our DFT code's intrinsic atomic orbitals, in HSE06, without the hole. Atoms keep their numbers in the clean stack. A depth counts from the plane that divides two layers, which an interface's own atoms can lie on either side of. Interface 1 is amorphous InGaZn₄O₇ under amorphous HfO₂. Interface 2 is amorphous InGaZn₄O₇ over amorphous HfO₂. Added atoms follow the last. A change is an atom's binding energy with the defect, less its own in the clean stack. Places in Å count from the defect's centre, with z across the layers.", "mean_lines_of_the_clean_stack": [{"line": "O 1s", "layer": "amorphous InGaZn₄O₇", "inner_atoms": 44, "of_which_a_hole_counts_in_the_mean": 3, "shift_eV": "the zero", "O 1s binding energy from the valence edge of amorphous InGaZn₄O₇, eV": {"HSE06": 527.89, "r²SCAN": 528.72, "PBEsol": 529.04}, "standard_deviation_of_their_initial_state_shifts_in_PBEsol_eV": 0.29, "slope_of_the_layer's_initial_state_shifts_along_z_in_PBEsol_eV_per_nm": -0.12, "part of the line that is screening by the other layers, in the continuum model, eV": -0.01}, {"line": "Hf 4f", "layer": "amorphous HfO₂", "inner_atoms": 21, "of_which_a_hole_counts_in_the_mean": 3, "shift_eV": "the zero", "Hf 4f binding energy on a scale that puts the mean O 1s line of the amorphous HfO₂ at 531 eV, less that of gaseous HfF₄ from the vacuum, eV": {"HSE06": -7.97, "r²SCAN": -7.9, "PBEsol": -8.04}, "standard_deviation_of_their_initial_state_shifts_in_PBEsol_eV": 0.26, "slope_of_the_layer's_initial_state_shifts_along_z_in_PBEsol_eV_per_nm": 0.15, "part of the line that is screening by the other layers, in the continuum model, eV": 0.01}, {"line": "O 1s", "layer": "amorphous HfO₂", "inner_atoms": 39, "of_which_a_hole_counts_in_the_mean": 3, "shift_eV": "the zero", "standard_deviation_of_their_initial_state_shifts_in_PBEsol_eV": 0.27, "slope_of_the_layer's_initial_state_shifts_along_z_in_PBEsol_eV_per_nm": 0.15, "part of the line that is screening by the other layers, in the continuum model, eV": 0.01}], "the_same_atoms_in_the_clean_stack": [{"atom": "Hf172", "place": "4.8 Å into the amorphous HfO₂ from interface 1", "bonds_angstrom": {"O262": 2.05, "O139": 2.066, "O115": 2.092, "O200": 2.117, "O187": 2.241, "O71": 2.275, "O251": 2.502}, "iao_charge": 1.54, "Hf 4f shift, eV": {"HSE06": 0.1, "r²SCAN": 0.1, "PBEsol": 0.1}, "parts_of_PBEsol's_shift_eV": {"initial_state": 0.14, "final_state": -0.04}}, {"atom": "O77", "place": "3.9 Å into the amorphous HfO₂ from interface 1", "bonds_angstrom": {"Hf168": 2.059, "Hf164": 2.071, "Hf158": 2.178}, "bond_angles_degrees": [108, 114, 131], "iao_charge": -0.78, "O 1s shift, eV": {"HSE06": -0.19, "r²SCAN": -0.17, "PBEsol": -0.18}, "parts_of_PBEsol's_shift_eV": {"initial_state": -0.18, "final_state": 0.0}}, {"atom": "O115", "place": "6.0 Å into the amorphous HfO₂ from interface 1", "bonds_angstrom": {"Hf153": 2.019, "Hf172": 2.092, "Hf157": 2.192}, "bond_angles_degrees": [97, 111, 143], "iao_charge": -0.75, "O 1s shift, eV": {"HSE06": -0.46, "r²SCAN": -0.43, "PBEsol": -0.4}, "parts_of_PBEsol's_shift_eV": {"initial_state": -0.37, "final_state": -0.03}}], "with_the_defect": [{"charge": "+2", "net_spin_moment_mu_B": 0, "Fermi levels at which our DFT code's HSE06 has it lowest of the charges that stayed at the defect, in eV over the valence edge of amorphous InGaZn₄O₇ where that layer comes nearest, in a gap of 2.47 eV": [0.0, 2.47], "place": "3.7 Å into the amorphous HfO₂ from interface 1", "new_bonds_angstrom": {"O77–Hf172": 2.23, "O94–Hf153": 2.47, "O133–Hf144": 2.34, "O136–Hf164": 2.2, "O136–Hf168": 2.17, "Hf158–O200": 2.51, "Hf172–O250": 2.26, "Hf179–O198": 2.73}, "broken_bonds_angstrom": {"O70–Hf153": 3.03, "O77–Hf164": 3.79, "O119–Hf171": 2.99, "O136–Hf161": 3.37, "O136–Hf182": 2.83, "Hf144–O200": 3.37, "Hf172–O251": 3.29}, "atoms_with_a_hole": [{"atom": "Hf172", "which": "1.9 Å from the defect's centre", "place": "4.8 Å into the amorphous HfO₂ from interface 1", "bonds_angstrom": {"O115": 1.955, "O262": 2.06, "O200": 2.111, "O77": 2.231, "O250": 2.262, "O187": 2.367, "O71": 2.434}, "iao_charge": 1.56, "Hf 4f shift, eV": {"HSE06": 0.58, "r²SCAN": 0.56, "PBEsol": 0.5}, "parts_of_PBEsol's_shift_eV": {"initial_state": 0.54, "final_state": -0.04}, "change_eV": {"HSE06": 0.48, "r²SCAN": 0.45, "PBEsol": 0.41}, "parts_of_PBEsol's_change_eV": {"initial_state": 0.41, "final_state": 0.0}}, {"atom": "O77", "which": "0.6 Å from the defect's centre", "place": "3.7 Å into the amorphous HfO₂ from interface 1", "bonds_angstrom": {"Hf158": 2.018, "Hf168": 2.059, "Hf172": 2.231}, "bond_angles_degrees": [105, 114, 139], "iao_charge": -0.78, "O 1s shift, eV": {"HSE06": 0.67, "r²SCAN": 0.66, "PBEsol": 0.57}, "parts_of_PBEsol's_shift_eV": {"initial_state": 0.56, "final_state": 0.01}, "change_eV": {"HSE06": 0.86, "r²SCAN": 0.83, "PBEsol": 0.75}, "parts_of_PBEsol's_change_eV": {"initial_state": 0.74, "final_state": 0.01}}, {"atom": "O115", "which": "3.1 Å from the defect's centre", "place": "5.8 Å into the amorphous HfO₂ from interface 2", "bonds_angstrom": {"Hf172": 1.955, "Hf153": 2.03, "Hf157": 2.167}, "bond_angles_degrees": [103, 109, 117], "iao_charge": -0.69, "O 1s shift, eV": {"HSE06": 0.12, "r²SCAN": 0.12, "PBEsol": 0.12}, "parts_of_PBEsol's_shift_eV": {"initial_state": 0.05, "final_state": 0.07}, "change_eV": {"HSE06": 0.58, "r²SCAN": 0.55, "PBEsol": 0.52}, "parts_of_PBEsol's_change_eV": {"initial_state": 0.42, "final_state": 0.1}}], "near_atoms_angstrom": {"O77": [-0.07, -0.56, 0.0], "Hf172": [-0.99, 1.15, 1.1], "Hf158": [1.85, -0.94, 0.5], "O200": [0.92, 0.88, 1.96], "Hf168": [-1.67, -1.56, -0.84], "O71": [-0.29, 2.31, -0.92], "O250": [-2.66, -0.25, 0.52], "O238": [-2.13, 0.23, -1.81], "O195": [2.57, -0.05, -1.29], "O115": [-1.51, 0.15, 2.7], "O194": [1.59, -1.66, 2.37], "Hf145": [-0.98, 1.66, -2.75], "O196": [3.32, 0.36, 1.03], "O136": [-0.57, -3.43, -0.68], "Hf153": [0.13, -0.76, 3.47], "O262": [-2.52, 2.44, 0.65], "O184": [-1.03, -2.27, 2.56]}, "PBEsol's initial-state changes of the near atoms' lines, with no hole, eV": {"O77 1s": 0.74, "Hf172 4f": 0.41, "Hf158 4f": 0.1, "O200 1s": 0.22, "Hf168 4f": 0.22, "O71 1s": 0.48, "O250 1s": 0.54, "O238 1s": 0.27, "O195 1s": 0.24, "O115 1s": 0.42, "O194 1s": 0.04, "Hf145 4f": 0.27, "O196 1s": 0.35, "O136 1s": 0.59, "Hf153 4f": 0.36, "O262 1s": 0.42, "O184 1s": 0.37}}], "agreement_of_the_functionals_on_the_changes": {"margin": 0.1, "all methods": {"on_each_atom's_sign": {"agree": 3, "disagree": 0}, "on_each_pair's_order": {"agree": 2, "disagree": 0, "too_close_to_tell": 1}}, "r²SCAN against HSE06": {"on_each_atom's_sign": {"agree": 3, "disagree": 0}, "on_each_pair's_order": {"agree": 2, "disagree": 0, "too_close_to_tell": 1}, "mean_difference": -0.03, "mean_absolute_difference_as_percent_of_the_mean_size": 4.7, "mean_absolute_difference_in_changes_between_atoms_as_percent_of_their_mean_size": 0.0}, "PBEsol against HSE06": {"on_each_atom's_sign": {"agree": 3, "disagree": 0}, "on_each_pair's_order": {"agree": 2, "disagree": 0, "too_close_to_tell": 1}, "mean_difference": -0.08, "mean_absolute_difference_as_percent_of_the_mean_size": 12.5, "mean_absolute_difference_in_changes_between_atoms_as_percent_of_their_mean_size": 13.2}}, "median minutes for one hole on 32 CPUs, with each functional starting from the last one's orbitals": {"PBEsol": 8.4, "r²SCAN": 8.0, "HSE06": 76.0}, "run_times": ["single points of the ground state in VASP, in PBEsol, then r²SCAN, then HSE06, 2 runs (262 to 263 atoms): 6,777 to 8,423 s each on 32 vCPUs (AMD EPYC).", "single points with a core hole in VASP, in PBEsol, then r²SCAN, then HSE06, 15 runs (262 to 263 atoms): 3,992 to 8,216 s each on 32 vCPUs (AMD EPYC, Intel Xeon)."]}